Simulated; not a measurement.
{"formula": "SnNb2O6", "space_group": "C2/c", "property": "point defect", "of": {"defect": "In on Sn's site"}, "method": {"name": "r²SCAN supercell at one k-point, searched from several starting structures in PBEsol, corrected for its size, and set against HSE06's band edges", "program": "VASP 6.6.1, with our DFT code for the band edges and the permittivity, and pydefect 0.10.1 for the correction", "known_error": "Twenty donors' levels were 0.15 eV from measured ones on average, but the seven deeper than 0.1 eV were 0.4 off and the worst 1.4; formation energies were 0.5 eV off for Schottky and Frenkel pairs, nearly all in halides, and a like calculation of neutral oxygen vacancies was 0.8 eV off."}, "notes": ["Charges from +1 to −1 were calculated, in a supercell of 72 atoms whose images lie 10.4 Å apart. There, at one mean-value k-point, away from Γ, VASP relaxed seven defect structures with PBEsol, and then, with r²SCAN, the best at each charge that the defect held. A relaxation stops, often at its first step in the second functional, once it is predicted to gain under 4 meV more in the first or 8 meV in the second, and that gain is counted. One that runs out of steps may have up to 50 meV left. The size correction (after Kumagai and Oba) uses a static permittivity of 20 to over 200 by axis.", "Only the nearest neighbours are listed, so longer bonds may be left out. In such a compound of Nb, HSE06's gap may be too wide as well as too narrow, and the levels' depths err with it. The edges' error also passes into the formation energies of charged states, and of those with a shallow or localised carrier.", "The remaining notes are on the crystal's structure and ground state.", "The gap in r²SCAN is typically 20 to 30% too narrow, by our tests."], "values": {"host_band_gap_eV": 2.5, "stable_charges": [1, 0, -1], "transition_levels": [{"charges": "+1/0", "above_valence_band_eV": 0.99, "below_conduction_band_eV": 1.51}, {"charges": "0/-1", "above_valence_band_eV": 1.34, "below_conduction_band_eV": 1.16}], "formation_energy_with_fermi_level_at_valence_band_top_eV": {"+1": 0.02, "0": 1.01, "-1": 2.35}, "formation_energy_with_fermi_level_in_mid_gap_eV": 1.01, "growth_for_these_energies": {"favours_the_defect": "most", "chemical_potentials_from_elements_at_0_K_eV": {"In": -0.36, "Sn": 0.0}, "in_equilibrium_with": ["elemental Sn", "solid Nb₂O₅ from the Materials Project", "solid InNbO₄ from the Materials Project"]}, "unpaired_electrons": {"+1": 0, "0": 1, "-1": 0}, "capture_of_a_carrier": {"charge_before": -1, "captures": "hole", "zero_phonon_line_eV": 1.34, "relaxation_energy_eV": 0.7, "mean_phonon_energy_meV": 44, "huang_rhys_factor": 16.0, "classical_barrier_to_nonradiative_capture_eV": 0.14, "emission_peak_if_radiative_eV": 0.64, "emission_width_at_300_K_eV": 0.5}}, "structure": {"cell": {"a": 17.168, "b": 4.892, "c": 5.586, "beta": 91.4}, "sites": [["Sn", "4e", 0, 0.2273, 0.25], ["Nb", "8f", 0.1699, 0.2407, 0.6749], ["O", "8f", 0.0729, 0.0804, 0.5931], ["O", "8f", 0.1435, 0.4605, 0.9267], ["O", "8f", 0.2192, 0.0607, 0.3508]], "relaxed_in": "r²SCAN", "starting_structure": "a measured one from the Crystallography Open Database"}, "ground_state": {"method": "r²SCAN", "program": "our DFT code", "energy_above_hull_meV_per_atom": 0, "magnetic_order": "none"}, "notes_on_the_results": {"notes": ["Aligned by the mean electrostatic potential, HSE06's valence-band top lies 0.28 eV below r²SCAN's, and its conduction-band bottom 0.34 eV above r²SCAN's, whose gap is 1.89 eV with the supercell's settings. These values leave out spin–orbit coupling, which hardly changes the ground state's gap. Unless it is said below, a deep level stays put while those edges move, so its depth changes by that edge's shift.", "At a charge of −1, it has 4 O at 2.36 to 2.51 Å, where Sn had 4 O at 2.16 to 2.37 Å. At a charge of 0, with one unpaired electron and 52% of the atoms' spin on one In, it has 4 O at 2.19 to 2.33 Å, where Sn had 4 O at 2.16 to 2.37 Å. At a charge of +1, it has 4 O at 2.07 to 2.15 Å, where Sn had 4 O at 2.16 to 2.37 Å, and lies 0.3 Å off the site.", "At a charge of −1 the defect can capture a hole from the valence-band top, which frees 1.34 eV. The atoms then move, by 2.9 amu^½ Å in mass-weighted distance, and give 0.70 eV to phonons, so the emission peaks at 0.64 eV. Of that relaxation, 0.26 eV is the correction for the cell's size, mostly for the ions' polarisation beyond it. The motion and its forces are only those within the cell. By the forces that set off that motion, the phonons' mean energy is 44 meV, and so the Huang–Rhys factor is 16. That makes the band 0.41 eV wide at half its height in the cold, and 0.50 eV at 300 K. The two states' parabolas cross 0.14 eV up, which is the classical barrier to capture without light. Any error in HSE06's gap passes into these energies. Stiff modes rule the phonons' mean energy, so the Huang–Rhys factor is a lower bound. The hole is taken from its band's edge, though by this method it first traps itself in this crystal, by perhaps 0.26 eV, which would lower the zero-phonon line by as much. In our tests in GaN, this method's emission peaks were 0.15 to 0.9 eV too low.", "O₂ is taken as no richer than at 1000 K and 1 bar, and all else is at 0 K. With the Fermi level less than 0.15 eV below the conduction-band bottom its energy is below zero, so it would form until it had pushed the Fermi level back."]}, "run_times": {"this_property": ["Our DFT code, r²SCAN single point (18 atoms, 36 k-points): 10 s on 4 vCPUs (Intel Xeon Platinum 8488C).", "Our DFT code, HSE06 single point with band energies (18 atoms, 36 k-points, bands at 3 k-points): 58 s on 16 vCPUs (AMD EPYC).", "Our DFT code, r²SCAN single point with band energies (18 atoms, 100 k-points, bands at 4 k-points): 18 s on 4 vCPUs (AMD EPYC 9R45).", "Our DFT code, r²SCAN DFPT Γ-point phonons, permittivity and Born charges with their ground state (18 atoms, 72 k-points, 72-point k-mesh for the density and further k-points of its own for the field's response): 53 s on 16 vCPUs (Intel Xeon).", "Our DFT code, r²SCAN DFPT Γ-point phonons with their ground state (18 atoms, 270 k-points): 3.0 min on 16 vCPUs (Intel Xeon).", "pydefect, finite-size charge corrections, 14 runs: 2 to 4 s each on 4 vCPUs (Intel Xeon), summing to 34 s.", "Its runs, timed or not, include those on the perfect crystal, and any on an element, but not those behind its hull of competing phases."]}}